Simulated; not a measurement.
{"formula": "LaTmS3", "space_group": "Pnma", "property": "relaxed structure and formation energy", "method": {"name": "r²SCAN", "program": "our DFT code", "known_error": "On compounds of trivalent lanthanides with 4f in the core in our tests, it missed measured volumes by 1.5% and five formation enthalpies by 0.1 eV per atom on average. Its competing phases and elements may have used any of our builds. Put on one zero, their energies agreed within 0.13 meV per atom in nine of ten, but about one magnetic run in fifty ended in another state."}, "notes": ["A learned potential took the relaxation's first steps, and DFT finished it. No distortion of lower symmetry was looked for, except any that an order of spins or orbitals brings, so the crystal may be unstable against one.", "The hull is built from a list of measured and predicted phases of these elements, in the same method. Most of those were relaxed by a learned potential and then loosely by DFT, which in a few left the potential's cell as it was.", "A label such as La1 counts that element's sites, in the structure's order.", "The formation energy is relative to double hcp La, hcp Tm (taken without spin, though weak 5d moments would lower that metal by about 25 meV per atom in r²SCAN with 4f frozen) and orthorhombic S₈.", "Tm is calculated as trivalent, with its 4f electrons held in the core, so their moment and levels are left out. Its PAW file is pslibrary's, regenerated with an added f projector that was set by agreement with VASP.", "Holding 4f in the core leaves false steps in formation energy from one lanthanide to the next. The energy above the hull mostly cancels these steps. A frozen 4f shell overstates the lanthanides' contraction. In our r²SCAN tests against measured cells, insulators' volumes were typically 2% too large with Pr or Nd and 1 to 2% too small with Dy to Tm, against 0.5% too large with Y, La or Lu. Tm's empty 4f level may really lie below the conduction band, and narrow the gap.", "The gap in r²SCAN is typically 20 to 30% too narrow, by our tests."], "structure": {"cell": {"a": 16.438, "b": 3.994, "c": 21.442}, "sites": [["La", "4c", 0.1573, 0.25, 0.2458], ["La", "4c", 0.1934, 0.25, 0.9202], ["La", "4c", 0.3295, 0.25, 0.0869], ["Tm", "4c", 0.0655, 0.25, 0.4205], ["Tm", "4c", 0.0953, 0.25, 0.7492], ["Tm", "4c", 0.4431, 0.25, 0.5687], ["S", "4c", 0.0422, 0.25, 0.5522], ["S", "4c", 0.1582, 0.25, 0.0624], ["S", "4c", 0.2082, 0.25, 0.4819], ["S", "4c", 0.2307, 0.25, 0.6786], ["S", "4c", 0.3242, 0.25, 0.3146], ["S", "4c", 0.3549, 0.25, 0.8516], ["S", "4c", 0.4415, 0.25, 0.4424], ["S", "4c", 0.4505, 0.25, 0.6921], ["S", "4c", 0.464, 0.25, 0.1825]], "relaxed_in": "r²SCAN", "before_relaxation": {"source": "a measured one from the Crystallography Open Database", "space_group": "Pnma", "cell": {"a": 16.45, "b": 3.988, "c": 21.215}, "sites": [["La", "4c", 0.1601, 0.25, 0.2446], ["La", "4c", 0.1934, 0.25, 0.9199], ["La", "4c", 0.3298, 0.25, 0.0865], ["Tm", "4c", 0.0667, 0.25, 0.4207], ["Tm", "4c", 0.0946, 0.25, 0.7502], ["Tm", "4c", 0.4433, 0.25, 0.5691], ["S", "4c", 0.0432, 0.25, 0.5526], ["S", "4c", 0.1583, 0.25, 0.0648], ["S", "4c", 0.2095, 0.25, 0.4831], ["S", "4c", 0.229, 0.25, 0.6779], ["S", "4c", 0.3212, 0.25, 0.3156], ["S", "4c", 0.3542, 0.25, 0.8515], ["S", "4c", 0.4398, 0.25, 0.4418], ["S", "4c", 0.4481, 0.25, 0.6935], ["S", "4c", 0.4638, 0.25, 0.1827]]}}, "values": {"formation_energy_eV_per_atom": -2.484, "energy_above_hull_meV_per_atom": 0, "band_gap_eV": 1.17, "gap_is_direct": true, "least_direct_gap_eV": 1.17, "density_g_per_cm3": 5.72, "volume_Å3_per_atom": 23.46, "magnetic_order_without_4f_moments": "none", "dimensions_of_bonding": 3, "is_polar": false, "nearest_neighbours_Å": {"Tm–S": 2.6, "La–S": 2.86}, "neighbours": {"La1": "8 S (7 at 2.91 to 3.11 and 1 at 3.53 Å) [1 more S at 3.93 Å]", "La2 and La3": "8 S at 2.86 to 3.10 Å", "Tm1": "7 S at 2.69 to 2.85 Å", "Tm2 and Tm3": "6 S at 2.60 to 2.78 Å [TmS₆ octahedron, angles 83 to 101°]", "S1": "3 Tm (2 at 2.73 and 1 at 2.85 Å) and 2 La at 3.00 Å", "S2 and S8": "2 Tm at 2.60 to 2.69 Å and 2 La at 2.86 to 3.10 Å", "S3 and S4": "1 Tm at 2.69 Å and 4 La at 2.89 to 3.08 Å", "S5 and S6": "2 Tm at 2.78 to 2.81 Å and 3 La at 3.03 to 3.11 Å", "S7": "3 Tm (1 at 2.71 and 2 at 2.76 Å) and 2 La at 3.02 Å", "S9": "3 Tm (2 at 2.64 and 1 at 2.77 Å) and 2 La at 3.01 and 3.53 Å"}, "shortest_distances_of_other_pairs_Å": {"La–Tm": 3.88, "La–La": 3.99, "Tm–Tm": 3.99}, "lowest_mixture_of_other_formulas": [{"formula": "La3TmS6", "space_group": "Pnnm", "share_of_atoms": 0.5, "formation_energy_eV_per_atom": -2.505, "structure_is_by_analogy": true}, {"formula": "LaTm3S6", "space_group": "P2_1/m", "share_of_atoms": 0.5, "formation_energy_eV_per_atom": -2.456, "structure_is_from": "the Materials Project"}], "energy_above_that_mixture_meV_per_atom": -4}, "measured": ["Measured at 193 K: a = 16.450 Å, b = 3.988 Å and c = 21.215 Å (Jin et al., Chemistry of Materials, 2007; COD 4001294). The relaxed volume is 1.1% larger. In the measured cell, the relaxed fractional coordinates put every atom within 0.06 Å of its measured place.", "Measurements find no magnetic order, down to 2 K, by magnetic susceptibility, on a powder (from a paper on the web site escholarship.org). The calculation holds the 4f electrons of Tm in the core, and so leaves out their moments.", "Measured: band gap 1.6 eV (diffuse reflectance).", "Measured: volume 23.19 Å³/atom (193 K, diffraction)."], "notes_on_the_results": {"notes": ["Through its 8 S, La1 shares faces with 2 La and 1 Tm, edges with 3 La and 4 Tm, and corners with 3 La and 4 Tm. Through its 8 S, La2 shares faces with 3 La, edges with 2 La and 6 Tm, and corners with 2 La and 4 Tm. Through its 8 S, La3 shares faces with 3 La and 1 Tm, edges with 1 La and 4 Tm, and corners with 5 La and 4 Tm. Through its 7 S, Tm1 shares faces with 2 La, edges with 4 La and 4 Tm, and corners with 4 La and 2 Tm. Through its 6 S, Tm2 shares edges with 7 La and 2 Tm, and corners with 2 La and 3 Tm (Tm–S–Tm 121 to 131°). Through its 6 S, Tm3 shares edges with 3 La and 4 Tm, and corners with 6 La and 1 Tm (Tm–S–Tm 121°).", "Another structure of this formula, in space group Pnma too, lies 4 meV per atom above the crystal, which counts as a tie, and its volume is about 5% larger.", "The relaxed crystal is itself among the listed phases, one from the Materials Project, and the Materials Project or the COD lists a sample in its space group.", "No moments survive from a start with parallel spins.", "The band gap is direct, at Γ."]}, "run_times": {"relaxation_and_ground_state": ["The learned potential PET-OMat, first guess at the structure, which DFT may not use (60 atoms): 10 s on 4 vCPUs (Intel Xeon).", "Our DFT code, r²SCAN single point, 2 runs (60 atoms): 16 s (8 k-points, spin-polarised) and 22 s (32 k-points) on 16 vCPUs (AMD EPYC).", "Our DFT code, r²SCAN relaxation (60 atoms, 8 k-points, 6 steps): 26 s on 16 vCPUs (Intel Xeon).", "Our DFT code, r²SCAN single point with band energies, 2 runs (60 atoms, 8 k-points): 24 s (bands at 19 k-points) and 24 s (bands at 4 k-points) on 16 vCPUs.", "Together these used 31 vCPU-minutes."]}}